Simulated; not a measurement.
{"property": "core-level binding energies and their shifts (XPS)", "surface": "bare wurtzite ZnO(10-10)", "species": "SiH4 (silane), after a reaction on the surface. It is split into SiH3 (bonded to the surface's O) and H (bonded to the surface's Zn). Within the adsorbate 1 Si–H bond opened.", "structure_from": "r²SCAN+rVV10 in our DFT code relaxed it, after a search with a learned potential. That search was for the whole adsorbate and met this product on the way, so other products may lie lower, and the barrier to it wasn't calculated. In that functional it lies at -1.67 eV from the clean slab and the free adsorbate.", "series": ["Core levels of the products of the adsorption of the hydrides of Si, P, S and Cl on bare wurtzite ZnO(10-10), changing the element", "Core levels of the products of the adsorption of the chlorosilanes on bare wurtzite ZnO(10-10), changing the number of Cl", "Core levels of the products of the adsorption of the dimethylaminosilanes on bare wurtzite ZnO(10-10), changing the number of amino groups", "Core levels of the products of the adsorption of the compounds SiX4 on bare wurtzite ZnO(10-10), changing the ligands", "Core levels of the products of the adsorption of the compounds MH4 on bare wurtzite ZnO(10-10), changing the central atom M", "Core levels of the products of the adsorption of SiH4 on the bare nonpolar faces of hexagonal semiconductors, changing the compound", "Core levels of the products of the adsorption of SiH4 on bare oxides, changing the oxide", "Core levels of the products of the adsorption of SiH4 on wurtzite ZnO(10-10), changing how the surface is ended"], "slab": "The slab was cut from the bulk crystal, with 4 bilayers, of which the lowest 2 are held. Its back is bare and relaxed. Here its cell has 64 Zn, 64 O, Si and 4 H in all, on 1.34 nm², which makes 0.75 of the added species per nm².", "definition": "A binding energy is the energy that takes one electron out of that atom's core shell, with the other electrons relaxed and the nuclei held, as in the main line of an X-ray photoelectron spectrum (XPS). It counts from the clean face's vacuum level, with the substrate's own lines held where they are on the clean face, as spectra are aligned in practice. A measured spectrum counts from the sample's Fermi level, and so lies several eV lower, so it's the distances between the lines here, the substrate's included, that compare with one. A shift is this line less the other, so that a positive one is a higher binding energy. Its initial-state part is the change in the depth of the shell's Kohn–Sham level without a hole, and its final-state part is the rest, which is negative where the hole is better screened. Satellites, multiplets and vibrations are left out.", "method": "Plane-wave PAW DFT in VASP 6.6.1, in r²SCAN, HSE06 and PBEsol, all on that one structure, with a cutoff of 450 eV, real-space projectors, Gaussian smearing of 0.05 eV, the Γ point, and the Coulomb kernel cut off across the vacuum. The PAW files are Zn, O, Si_GW and H. Each energy is the difference of two self-consistent total energies, with and without the hole (ΔSCF). The hole is spherical and has no spin, and the rest of the core is frozen. The runs have no spin. The electron leaves the slab. Our own classical correction turns the thin slab, with a hole in every cell, into a thick solid with one hole. It treats the hole as a charge in a layered dielectric (after Komsa and Pasquarello, Phys. Rev. Lett. 110, 095505, 2013), whose permittivity is the slab's own answer to a field in r²SCAN. With a hole the bands' fillings are held, with few or no empty bands, so VASP's warnings of too few bands and of their order are expected. The energy is minimised until a step gains under 3 meV, or for at most 16 steps (twice, if those still gain over 30), in PBEsol from the ground state's orbitals, and then in each other functional from the last one's. That aims at the state which grows out of the ground state, though where the hole pulls an empty level down, electrons can drift into it. Charges are Bader's, from critic2, and count the hole's own. They're only a rough guide to a shift, since a hole makes its atom's basin swell, and the border between two atoms of one element moves easily. So a species' gain of Bader electrons overstates what the hole draws from the slab, most of all where its atom is bonded to the surface. A bond here is a distance within about 0.4 Å of the sum of two covalent radii. For H that is 0.3 Å, so a line's fragment may be named without an H that bridges to the surface.", "scale": "The calculation gives only differences, so each functional is made to match one measured line of each element, which no shift depends on: Si 2p3/2 at 107.1 eV in SiH4 gas (our estimate from the 107.3 eV that Ozaki et al., 2016 give for Si 2p, which we take for the doublet's centre); O 1s at 539.9 eV in H2O gas (as given by Ozaki et al., 2016); Zn 2p3/2 at 1021.8 eV from the Fermi level in zinc (as given by the X-Ray Data Booklet), with HSE06 made to match r²SCAN on ZnMe2 gas instead. ", "known_errors": "Our lab check was on OH, water and small molecules on oxides, half of them on TiO₂. r²SCAN missed 14 measured shifts between two lines of one element in one sample by 0.30 eV on average, or 11% of their mean size (HSE06 by 0.31 eV and PBEsol by 0.29 eV), and by 1.1 at most, and had the right sign in 14 of the 14 of 0.2 eV or more. It missed 4 distances between lines of unlike elements by 0.34 eV on average, or 0.16% (HSE06 by 0.26 eV and PBEsol by 0.53 eV), and by 0.5 at most. That met our own marks. It had no case like this one, with such a species on this sort of substrate, so these values' errors may be larger. The scale of Zn is set in a metallic crystal, and carries over to other materials less well. On such scales r²SCAN's binding energies of gases were off from measurements by -0.1 to +0.1 eV for Sn, -1.2 to -0.3 eV for Ti, -1.1 to -0.3 eV for Cr, +0.3 to +0.4 eV for Fe and +0.2 to +0.9 eV for Co (at most 0.3%), and no other element was tested. A distance between such a line and another element's has that error too, and shifts between like compounds should be surer. On the molecules by which we chose the PAW files, r²SCAN's shifts differed on average from those of all-electron PySCF, whose whole core relaxes, by 0.18 eV for Si (7%; 6 molecules; 0.11 eV in the final-state part alone), 0.03 eV for O (2%; 8 molecules; 0.05 eV in the final-state part alone) and 0.14 eV for Zn (6%; 3 molecules; 0.29 eV in the final-state part alone). In tests on a few insulators and semiconductors, a line moved by 0.03 eV on average and 0.16 at most with the holes twice as far apart, at the same coverage (21 holes, in PBEsol); by 0.03 eV on average and 0.10 at most with a thicker slab (9 holes, in PBEsol); by 0.01 eV on average and 0.08 at most with a finer k-mesh (15 holes, in PBEsol); by 0.03 eV on average and 0.13 at most with a cutoff of 600 eV and exact projectors (9 holes, in r²SCAN). Between our thin slabs of one compound, the distance of the substrate's own lines from each other varies by up to about 0.4 eV (0.7 in SrTiO₃). No shift of a surface species from a free molecule was checked against measurements, and such a one also has the error of the face's vacuum level. The lines are for this coverage, and include the field of the species in the other cells. In three PBEsol tests outside metals, a quarter of the coverage moved a line by 0.14 to 0.37 eV, or 14 to 27% of the species' change to the vacuum level. A line also depends on its structure: bonds 0.02 Å shorter moved one molecule's Hf 4f by 0.22 eV.", "substrate": {"about": "Its own lines are of a hole on one atom near the clean slab's middle, which is only 5 Å under its outermost atoms, moved by their initial-state shifts to the mean of that element's atoms there.", "binding_energy_eV": {"Zn 2p3/2": {"r²SCAN": 1026.1, "HSE06": 1026.16, "PBEsol": 1026.03}, "O 1s": {"r²SCAN": 535.47, "HSE06": 535.37, "PBEsol": 535.62}}, "electronic_permittivity_in_the_slab's_middle_in_r²SCAN": 4.6, "change_of_the_vacuum_level_from_the_clean_face's_in_r²SCAN_eV": 0.0}, "lines": [{"line": "Si 2p3/2", "atom": "Si1", "which_is": "Si in SiH3, bonded to 3 H, and to O of the surface", "atoms_like_it_with_itself": 1, "bond_lengths_ang": {"H": [1.47, 1.47, 1.55], "surface O": [1.65]}, "height_over_the_clean_face's_outermost_heavy_atom_ang": 1.6, "binding_energy_eV": {"r²SCAN": 106.7, "HSE06": 106.79, "PBEsol": 106.57}, "shifts": [{"from": "free SiH4's Si bonded to 4 H", "eV": {"r²SCAN": -0.4, "HSE06": -0.31, "PBEsol": -0.53}, "initial-state_part_in_r²SCAN_eV": 1.33, "final-state_part_in_r²SCAN_eV": -1.73}], "in_r²SCAN": {"bader_charge_without_and_with_the_hole_e": [2.76, 2.13], "species'_gain_of_bader_electrons_with_the_hole": 0.41, "correction_for_the_hole's_images_already_included_eV": 2.58}}, {"line": "O 1s", "atom": "O2", "which_is": "surface O bonded to 2 Zn, and to Si of the species", "atoms_like_it_with_itself": 1, "bond_lengths_ang": {"Zn": [2.03, 2.03], "species Si": [1.65]}, "height_over_the_clean_face's_outermost_heavy_atom_ang": 0.0, "binding_energy_eV": {"r²SCAN": 536.64, "HSE06": 536.57, "PBEsol": 536.69}, "shifts": [{"from": "the substrate's own line", "eV": {"r²SCAN": 1.17, "HSE06": 1.2, "PBEsol": 1.08}, "initial-state_part_in_r²SCAN_eV": 0.53, "final-state_part_in_r²SCAN_eV": 0.64}], "in_r²SCAN": {"bader_charge_without_and_with_the_hole_e": [-1.5, -0.91], "correction_for_the_hole's_images_already_included_eV": 2.45}}, {"line": "Zn 2p3/2", "atom": "Zn3", "which_is": "surface Zn bonded to H and 2 O", "atoms_like_it_with_itself": 1, "bond_lengths_ang": {"H": [1.54], "O": [1.98, 1.98]}, "height_over_the_clean_face's_outermost_heavy_atom_ang": 0.3, "binding_energy_eV": {"r²SCAN": 1026.65, "HSE06": 1026.65, "PBEsol": 1026.58}, "shifts": [{"from": "the substrate's own line", "eV": {"r²SCAN": 0.54, "HSE06": 0.48, "PBEsol": 0.55}, "initial-state_part_in_r²SCAN_eV": 0.6, "final-state_part_in_r²SCAN_eV": -0.06}], "in_r²SCAN": {"bader_charge_without_and_with_the_hole_e": [1.03, 1.63], "correction_for_the_hole's_images_already_included_eV": 2.42}}], "agreement_of_the_functionals": {"shifts_whose_sign_they_agree_on": 3, "shifts_whose_sign_they_disagree_on": 0, "their_mean_span": "0.14 eV, or 19% of the shifts' mean size"}, "clean_face's_top_atoms'_binding_energies_in_r²SCAN_eV": ["O bonded to 3 Zn, 0.0 Å deep: 534.74", "Zn bonded to 3 O, 0.3 Å deep: 1026.92", "Zn bonded to 4 O, 0.8 Å deep: 1025.75", "O bonded to 4 Zn, 1.0 Å deep: 535.83"], "structure": {"about": "In Å, with z along the outward normal. The atoms with lines are numbered, and the rest of the species and the slab's nearest atoms follow.", "cell_ang": [[12.903, 0.0, 0.0], [0.0, 10.392, 0.0], [0.0, 0.0, 22.0]], "atoms": ["Si1 0.00 0.00 0.00", "O2 0.00 -0.58 -1.54", "Zn3 0.00 -2.87 -1.32", "H 0.00 1.54 -0.14", "H -1.24 -0.29 0.74", "H 1.24 -0.28 0.74", "H 0.01 -2.83 0.22", "Zn 0.00 2.59 -1.71", "O -1.52 -3.30 -2.51", "O 1.53 -3.30 -2.51", "Zn -1.69 -0.10 -2.54", "Zn 1.70 -0.10 -2.54", "O -1.60 1.85 -2.55", "O 1.61 1.85 -2.55", "O -3.20 -0.74 -1.58", "O 3.20 -0.74 -1.58", "Zn -1.58 5.11 -2.40", "Zn 1.59 5.11 -2.40", "O 0.00 4.44 -1.60", "Zn 3.18 -2.57 -1.90", "Zn -3.18 -2.56 -1.90", "O -1.60 -0.75 -4.38", "O 1.60 -0.75 -4.38", "Zn 1.57 -2.73 -4.40", "Zn -1.57 -2.73 -4.40"]}, "run_times": ["the ground state of a slab in VASP, in PBEsol and then r²SCAN and then HSE06, with its answer to a field (133 atoms): 2,404 s on 16 vCPUs (Intel Xeon).", "a core hole of a slab in VASP, in PBEsol and then r²SCAN and then HSE06, 3 runs (133 atoms): 2,683 to 2,961 s each on 16 vCPUs (AMD EPYC)."]}